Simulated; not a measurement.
{"formula": "PbCrO(BO3)", "space_group": "Pnma", "property": "surface energy and band edges", "of": {"face": "(0 0 1)", "termination": "Pb, with B at 0.81 Å, 2 O at 1.38 Å and O at 1.96 Å beneath it as cut"}, "method": {"name": "r²SCAN+U (U = 1 eV on Cr) on a slab, with HSE06 for the band edges that are marked so", "program": "dft", "known_error": "Magnets with a gap are untested, and on ten faces of other crystals ionisation energies were on average 0.8 eV too low in r²SCAN and 0.4 eV off in HSE06, and up to 1.7 and 1.1 too low. No slab in those tests had a U."}, "notes": ["The slab was started in the crystal's magnetic order, and no other was tried at the face.", "The moments are sizes, for each element's outermost atoms, however deep those lie. Each is within a sphere whose radius is about 0.4 of its atom's shortest bond, so a change in that bond at the face changes the value by that alone.", "The cut isn't flat, but goes round some atoms.", "The cut breaks 4.7 B–O (1.38 Å) and 4.7 Pb–O (2.32 Å) bonds per nm², for the two new faces together.", "With a U, the d or f electrons at a face may have several states, and no other was sought.", "The slab is bare and stoichiometric. A learned potential (PET-OMat) chose its cut and starting positions, from which r²SCAN+U relaxed it, with its middle held. A reconstruction may have been missed.", "The remaining notes are on the crystal's structure and ground state.", "In our tests on oxides, the gap in r²SCAN with a U missed measured ones by 0.5 eV on average, and was about as often too wide as too narrow.", "With spin–orbit coupling a gap in r²SCAN+U is usually too narrow, so it needn't be nearer the real one than the gap without.", "r²SCAN+U can choose the wrong magnetic order, or give one to a crystal that really has none."], "caution": "Some of these results are doubtful; see the notes after them.", "values": {"surface_energy_J_per_m2": 0.91, "ionisation_energy_eV": 3.91, "electron_affinity_eV": 1.45, "ionisation_energy_hse06_eV": 4.54, "electron_affinity_hse06_eV": 1.14, "gap_at_face_eV": 2.46, "tensile_surface_stress_averaged_over_directions_N_per_m": -0.1, "outer_atoms_move_out_from_slab_middle_A": {"Pb": -0.15}, "moment_within_spheres_of_topmost_atoms_μB": {"Cr": 2.4}, "their_moment_within_spheres_in_the_crystal_μB": {"Cr": 2.4}}, "structure": {"cell": {"a": 7.079, "b": 5.974, "c": 8.087}, "sites": [["Pb", "4c", 0.0698, 0.25, 0.3654], ["Cr", "4a", 0, 0, 0], ["B", "4c", 0.276, 0.25, 0.7652], ["O", "4c", 0.1688, 0.25, 0.9084], ["O", "4c", 0.3973, 0.25, 0.3772], ["O", "8d", 0.1695, 0.5501, 0.195]], "relaxed_in": "r²SCAN+U (U = 1 eV on Cr)", "starting_structure": "a measured one from the Crystallography Open Database", "slab": {"atoms": 84, "thickness_A": 24.3, "surface_cell": {"a": 5.97, "b": 7.08, "gamma": 90.0}}}, "ground_state": {"method": "r²SCAN+U", "program": "dft", "energy_above_hull_meV_per_atom": 0, "magnetic_order": "antiferromagnetic"}, "notes_on_the_results": {"notes": ["Relaxing forms new B–O bonds of 1.40 Å in place of severed ones.", "It moves B atoms by up to 1.3 Å, so the values are of a face that has rearranged, and may no longer end as it was cut.", "The values leave out spin–orbit coupling, which takes the crystal's gap from 2.46 to 2.27 eV, and can move both band edges."]}, "run_times": {"this_property": ["The learned potential PET-OMat, first guess at the structure, which DFT may not use (28 atoms): 14 s on 4 vCPUs (AMD EPYC).", "The learned potential PET-OMat, screening and relaxations of candidate slabs, 4 runs: from 98 s (at most 96 atoms, 1 face) to 7.7 min (at most 96 atoms, 8 faces) on 16 vCPUs (AMD EPYC), summing to 17 min.", "r²SCAN+U relaxation in a fixed cell, 8 runs (spin-polarised, cell with vacuum): from 50 s (56 atoms, 6 k-points, 6 steps) to 94 s (84 atoms, 6 k-points, 7 steps) on 16 vCPUs (AMD EPYC), summing to 8.9 min.", "r²SCAN+U single point, 15 runs (spin-polarised): from 7 s (28 atoms, 36 k-points) to 90 s (84 atoms, 12 k-points, cell with vacuum) on 16 vCPUs (AMD EPYC), summing to 10 min.", "r²SCAN+U single point with band energies, 4 runs (84 atoms, spin-polarised, cell with vacuum): from 2.0 min (8 k-points, bands at 18 k-points) to 2.5 min (12 k-points, bands at 22 k-points) on 16 vCPUs (AMD EPYC), summing to 9.0 min.", "r²SCAN+U single point with band energies (28 atoms, 24 k-points, bands at 1 k-point, spin-polarised): 45 s on 4 vCPUs (Intel Xeon).", "HSE06 single point with band energies (28 atoms, 24 k-points, bands at 3 k-points, spin-polarised): 62 s on 16 vCPUs (AMD EPYC).", "HSE06 single point, 4 runs (56 atoms, 6 k-points, spin-polarised, cell with vacuum): 2.8 to 5.5 min each on 16 vCPUs, summing to 16 min.", "Together these used 17 vCPU-hours.", "These runs were for 4 cuts of its faces together."]}}